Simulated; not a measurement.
{"property": "adsorption energy", "adsorbate": "Hf(NEtMe)4", "adsorbate_name": "tetrakis(ethylmethylamido)hafnium", "adsorbate_formula": "C12H32HfN4", "surface": "bare Cu₂O(111)", "series": ["Adsorption of compounds of Hf on bare Cu₂O(111), changing the ligands", "Adsorption of Hf(NEtMe)4 on bare oxides, changing the oxide"], "definition": "The energy of the slab with one adsorbate, less those of the relaxed clean slab and the free adsorbate, so that a negative one means binding. It has no zero-point, thermal or spin–orbit term.", "method": "Plane-wave PAW DFT, with a dipole correction and Gaussian smearing of 0.01 eV, extrapolated to none. r²SCAN+rVV10 relaxed the slabs at a cutoff of 570 eV with the Γ point. rev-vdW-DF2, RPBE-D3, HSE06-D3 and ωB97M-V are self-consistent single points on those structures, at 510 eV (570 for ωB97M-V). D3 is the dftd3 library's, with zero damping for RPBE and Becke–Johnson damping for HSE06. The free adsorbate is in a box, at Γ, relaxed from a conformer that the learned potential OrbMol chose. The DFT code's cutoffs are the middle of a smooth edge, and its single points have its search for lower electronic states. The slab's runs have no spin, and that with the adsorbate was tested for a magnetic state.", "slab": "The slab was cut from the bulk crystal, with 4 trilayers, of which the lowest 2 are held. Its back is bare and relaxed. Its cell has 32 O and 64 Cu, and one adsorbate on one side, which is 0.81 per nm².", "search": "The learned potential PET-MAD with D3 and another learned potential proposed poses from 240 starts and 48 further moves. DFT took a few steps in 10 trials, and went on to relax 2. The search was for the whole molecule, and didn't look for its reactions, whose products may lie much lower. Starts were put in contact, so a barrier may lie between the gas and a structure here.", "known_errors": "Against 25 measured energies of small molecules on bare MgO, TiO₂ and ZnO, r²SCAN+rVV10 passed our check. It missed them by 0.12 eV on average (20% of their mean), always binding too strongly, and changes between like cases by 0.08 eV (23%). The other methods' errors in the energies were 9% in rev-vdW-DF2, 17% in RPBE-D3, 24% in HSE06-D3 and 19% in ωB97M-V. None of those adsorbates had Hf, so this case counts as unchecked. In 76 adsorptions of molecules on silicon and, less often, its oxide and nitride, mostly weak ones, the mean differences from our values corrected to CCSD(T) were 8% (0.05 eV) for r²SCAN+rVV10, 10% for rev-vdW-DF2, 12% for ωB97M-V, 15% for RPBE-D3 and 17% for HSE06-D3. In 70 random cases, two searches that were at least as thorough as this one differed by over 0.05 eV in five (by up to 1.2 eV, or about 50%), and in a sixth only one of them found a minimum with the molecule whole. So a lower structure is missed in a few per cent or more. In 25 cases, 1.3 to 2 times the area moved the energy by 0.02 eV on average (1%), and 0.19 at most. In 27 cases on nine crystalline faces, a slab half as thick again moved it by 0.01 eV on average (1%) and 0.08 at most, but on rutile TiO₂(110) the thickness moved it by up to 0.3 eV (12%).", "notes": ["This is the stoichiometric face, whose singly bonded Cu have sunk sideways, 1.6 Å from their sites, and move easily. A face without them may be more stable, and wasn't tried.", "Relaxed again without the adsorbate, the slab ended 0.11 eV below its first form in r²SCAN+rVV10, and the energies count from that lower one. The search was then made again on the lowered slab, and its counts are of that second one."], "adsorption_energy_eV": {"r²SCAN+rVV10": -3.8, "rev-vdW-DF2": -3.08, "RPBE-D3": -3.88, "HSE06-D3": -4.11, "ωB97M-V": -4.06}, "agreement": "The 5 functionals agree on the sign. They span 1.03 eV, or 27% of r²SCAN+rVV10's value.", "log10_of_the_desorption_rate_per_s": {"about": "Only an estimate, which takes the binding energy for the barrier. Its prefactor of 1e16 per second is assumed, and could be off by two or three powers of ten. Each 0.1 eV of error in the energy is about another, and r²SCAN+rVV10 mostly binds too strongly, so the true rate is probably higher, and may lie outside the range. A reaction may come first.", "150 °C": {"r²SCAN+rVV10": -29, "range_over_the_functionals": [-33, -21]}, "300 °C": {"r²SCAN+rVV10": -17, "range_over_the_functionals": [-20, -11]}}, "in_r²SCAN+rVV10": {"geometry": {"about": "A bond here is a distance within 0.4 Å of the sum of two covalent radii, or 0.3 Å with H.", "binding": "Its Hf is bonded to 1 O of the surface; 2 of its N are each bonded to 1 Cu of the surface.", "bonds_to_the_surface": {"adsorbate Hf (which had bonds to 4 N) to surface O (which had bonds to 3 Cu)": {"ang": [2.13], "bond_index_ICOBI": [0.54]}, "adsorbate N (which had bonds to 2 C and 1 Hf) to surface Cu (which had bonds to 1 O)": {"ang": [1.94, 1.96], "bond_index_ICOBI": [0.41, 0.38]}}, "height_of_its_lowest_N_over_the_outermost_O_ang": 1.48, "its_most_changed_bonds_free_and_adsorbed_ang": {"Hf–N": [[2.047, 2.322], [2.038, 2.232], [2.05, 2.096], [2.032, 2.051]], "C–N": [[1.45, 1.489], [1.451, 1.489], [1.45, 1.484], [1.451, 1.48]], "C–H": [[1.098, 1.124], [1.103, 1.09], [1.102, 1.092], [1.1, 1.092]]}, "largest_move_in_the_slab_but_for_H_ang": {"Cu": 1.19}, "shortest_distance_to_its_periodic_images_ang": 2.75}, "parts_of_the_energy_eV": {"straining_the_slab": 1.28, "straining_the_adsorbate": 2.22, "between_its_periodic_images_without_the_slab": -0.05, "joining_the_two_in_those_shapes": -7.25}, "rVV10's_term_within_the_whole_eV": -1.32, "bader_charges_e": {"net_on_the_adsorbate's_atoms": 0.19, "at_its_closest_bonds_before_and_after": {"adsorbate Hf (which had bonds to 4 N)": [2.41, 2.48], "surface O (which had bonds to 3 Cu)": [-1.07, -1.21], "adsorbate N (which had bonds to 2 C and 1 Hf)": [-1.27, -1.17], "surface Cu (which had bonds to 1 O)": [0.33, 0.54]}}, "dipole_of_the_free_adsorbate_debye": 0.35, "shift_of_the_vacuum_level_on_adsorption_eV": -1.13, "other_relaxed_structures": [{"binding": "Its Hf is bonded to 1 O of the surface; 2 of its N are each bonded to 1 Cu of the surface.", "closest_bonds": ["adsorbate Hf (which had bonds to 4 N) to surface O (which had bonds to 3 Cu), 2.14 Å", "adsorbate N (which had bonds to 2 C and 1 Hf) to surface Cu (which had bonds to 1 O), 1.96 Å"], "energy_from_the_same_zero_eV": -3.53}, {"binding": "Its Hf is bonded to 1 O of the surface; 1 of its N is bonded to 1 Cu of the surface; 2 of its H are each bonded to 1 Cu of the surface; 1 of its C is bonded to 1 Cu of the surface.", "closest_bonds": ["adsorbate Hf (which had bonds to 4 N) to surface O (which had bonds to 3 Cu), 2.19 Å", "adsorbate N (which had bonds to 2 C and 1 Hf) to surface Cu (which had bonds to 1 O), 1.94 Å"], "energy_from_the_same_zero_eV": -3.03}], "structure": {"about": "In Å, from the slab's nearest atom, with z along the outward normal.", "cell_ang": [[11.965, 0.0, 0.0], [-5.982, 10.362, 0.0], [0.0, 0.0, 33.0]], "adsorbate": ["Hf -0.52 2.72 2.27", "C -3.71 5.93 2.67", "C -2.41 5.15 2.72", "N -2.41 3.88 1.95", "C -3.53 3.04 2.44", "H -4.02 6.09 1.64", "H -4.52 5.41 3.19", "H -3.58 6.91 3.13", "H -2.17 4.92 3.78", "H -1.60 5.77 2.33", "H -3.56 3.05 3.54", "H -4.50 3.37 2.07", "H -3.41 2.00 2.10", "C 1.07 6.52 3.02", "C 0.93 5.11 3.57", "N 1.01 4.05 2.55", "C 2.31 4.03 1.92", "H 0.33 6.72 2.24", "H 2.05 6.71 2.59", "H 0.92 7.25 3.82", "H 1.71 4.94 4.32", "H -0.02 5.01 4.09", "H 2.47 4.90 1.24", "H 2.44 3.13 1.32", "H 3.12 4.06 2.66", "C 0.06 3.29 6.49", "C 0.35 2.44 5.26", "N -0.76 2.32 4.31", "C -1.88 1.70 4.99", "H -0.67 2.82 7.15", "H -0.33 4.27 6.20", "H 0.97 3.45 7.06", "H 1.22 2.85 4.74", "H 0.65 1.43 5.60", "H -2.65 1.37 4.30", "H -2.37 2.38 5.71", "H -1.56 0.82 5.57", "C 2.19 0.65 2.66", "C 0.90 -0.13 2.70", "N -0.19 0.46 1.88", "C -1.42 -0.25 2.30", "H 2.97 0.12 3.21", "H 2.08 1.64 3.11", "H 2.55 0.78 1.63", "H 0.55 -0.17 3.74", "H 1.08 -1.16 2.38", "H -1.57 -0.16 3.38", "H -1.37 -1.32 2.07", "H -2.30 0.14 1.78"], "nearest_atoms_of_the_slab": ["Cu 0.00 0.00 0.00", "Cu -2.68 4.32 0.07", "Cu 3.58 5.20 -0.50", "O -0.06 2.77 0.19", "O -5.94 3.46 0.37", "Cu 1.49 2.10 -0.60", "Cu 3.39 -0.38 -0.29", "O 3.23 1.44 -0.65", "Cu -3.34 -0.62 -0.34", "O -3.08 -2.22 0.46", "Cu -4.23 7.76 -0.24", "Cu -4.69 2.41 -0.43", "Cu -1.54 -2.86 -0.23", "Cu 1.50 7.27 -0.23", "Cu 4.62 2.60 -0.36", "O -3.30 1.20 -0.64", "Cu -5.96 5.15 -0.23", "O -2.73 8.39 0.55", "O -0.01 6.32 -0.64", "Cu -1.41 7.40 -0.14", "O -5.83 6.93 -0.63", "Cu -1.62 2.01 -0.51", "Cu -0.06 4.51 -0.42", "O 2.77 4.80 -2.18", "O -2.99 4.89 -1.71", "O 0.00 -0.37 -1.84", "Cu 0.07 9.26 -0.63"]}}, "orbital_levels_from_the_vacuum_eV": {"about": "A thin slab's edges differ from a thick crystal's, and may be those of either face. An empty level within 1.2 eV of the vacuum is left out.", "r²SCAN+rVV10": {"free_adsorbate": {"highest_filled": -4.68}, "clean_slab_on_the_mesh": {"highest_filled": -5.04, "lowest_empty": -4.18}, "with_the_adsorbate_on_the_mesh": {"highest_filled": -3.9, "lowest_empty": -2.96, "shares_of_those_on_the_adsorbate": [0.0, 0.01]}}, "HSE06": {"free_adsorbate": {"highest_filled": -5.32}, "clean_slab_on_the_mesh": {"highest_filled": -5.63, "lowest_empty": -3.61}, "with_the_adsorbate_on_the_mesh": {"highest_filled": -4.64, "lowest_empty": -2.52, "shares_of_those_on_the_adsorbate": [0.01, 0.01]}}}, "runs_below": "They are those on the slab with its adsorbate, and any that ran out of memory. The references' had like inputs, and are left out with their warnings. The first steps were stopped after six on purpose, which the DFT code can call a failure.", "run_times": ["relaxations with a learned potential, and not DFT, 2 runs (145 atoms): 51 to 69 s each on one shared H100.", "search for poses with the learned potential PET-MAD-S 1.6.0 and D3, 2 runs (145 atoms): 2,706 to 2,944 s each on 16 vCPUs (AMD EPYC).", "r²SCAN+rVV10 first steps from several poses in the DFT code, 6 runs (145 atoms): 284 to 1,189 s each on 8 vCPUs (AMD EPYC, Intel Xeon).", "r²SCAN+rVV10 relaxation, 4 runs (145 atoms): 389 to 2,478 s each on 8 vCPUs (AMD EPYC, Intel Xeon).", "run in the DFT code that needed more memory, 6 runs: 320 to 819 s each on 8 vCPUs (AMD EPYC, Intel Xeon).", "r²SCAN+rVV10 single point, 4 runs (145 atoms): 222 to 433 s each on 16 vCPUs (AMD EPYC, Intel Xeon).", "rev-vdW-DF2 and RPBE single points (145 atoms): 220 s on 8 vCPUs (Intel Xeon).", "HSE06 single point (145 atoms): 846 s on 8 vCPUs (AMD EPYC).", "ωB97M-V single point (145 atoms): 1,638 s on 16 vCPUs (AMD EPYC)."]}